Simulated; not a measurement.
{"formula": "Ni2MnGa", "space_group": "Fm-3m", "property": "relaxed structure and ground state", "method": {"name": "r²SCAN+rVV10", "program": "dft", "in_general": "The crystal is relaxed with density functional theory in a plane-wave PAW code, using r²SCAN+rVV10, with spin. That is r²SCAN, a meta-GGA functional, with the nonlocal rVV10 term for dispersion forces. DFT starts from a learned potential's guess (PET-MAD or PET-OMat) where that lies near the starting structure, and from the starting structure too where the guess goes far. A few collinear magnetic orders are tried wherever a moment survives, and the relaxation keeps the starting symmetry unless such an order lowers it. All this is at 0 K, for perfectly ordered crystals, without zero-point energy, spin–orbit coupling or a Hubbard U.", "caveats": ["In our tests, without rVV10, r²SCAN made most magnetic metals' net moments too large, a few by over half. A weak moment can be several times too large, and even a large one may not be real."]}, "notes": ["In our tests, without rVV10, r²SCAN made most magnetic metals' net moments too large, a few by over half. A weak moment can be several times too large, and even a large one may not be real."], "values": {"volume_Å3_per_atom": 11.86, "density_g_per_cm3": 8.47, "formation_energy_eV_per_atom": -0.39, "cohesive_energy_eV_per_atom": 4.47, "band_gap_eV": 0.0, "magnetic_order": "ferromagnetic", "net_spin_moment_μB_per_formula_unit": 4.71, "largest_atomic_spin_moment_μB": 3.63}, "structure": {"cell": {"a": 5.747}, "sites": [["Ni", "8c", 0.25, 0.25, 0.25], ["Mn", "4a", 0, 0, 0], ["Ga", "4b", 0.5, 0.5, 0.5]], "relaxed_in": "r²SCAN+rVV10", "starting_structure": "a calculated one from the Materials Project", "before_relaxation": {"space_group": "Fm-3m", "cell": {"a": 5.768}, "sites": [["Ni", "8c", 0.25, 0.25, 0.25], ["Mn", "4a", 0, 0, 0], ["Ga", "4b", 0.5, 0.5, 0.5]]}}, "notes_on_the_results": {"notes": ["Relaxed Ni₂MnGa: space group Fm-3m, 4 atoms in the primitive cell, 11.86 Å³ per atom, 8.47 g/cm³", "Neighbours: Ni has 4 Mn at 2.49 Å, 4 Ga at 2.49 Å and 6 Ni at 2.87 Å. Mn has 8 Ni at 2.49 Å and 6 Ga at 2.87 Å. Ga has 8 Ni at 2.49 Å and 6 Mn at 2.87 Å.", "Formation energy: −0.390 eV per atom, from ferromagnetic fcc Ni (space group Fm-3m), antiferromagnetic δ-Mn (space group Im-3m, lower in r²SCAN+rVV10 than its usual form) and α-Ga (space group Cmce).", "Magnetism: ferromagnetic, with a net moment of 4.71 μB per formula unit (μ₀M = 1.157 T). The moments within atomic spheres, whose radii are about 0.4 of each atom's shortest bond and so grow with it, are Ni 0.55, Mn 3.63, Ga −0.03 μB.", "This is the lowest state found from six collinear starts. On the structure relaxed from parallel spins, rougher runs with fewer k-points give the states these energies in meV per Ni or Mn atom, by the share of Mn–Mn pairs that are opposed: parallel, 0; 1/4 at 4.06 Å and half at 5.75 Å, +22; half at 4.06 Å and all at 5.75 Å, +43; 2/3 at 4.06 Å and 1/3 at 5.75 Å, +49. With each relaxed and with the full k-points, the best other state of short period lies 40 meV per Ni or Mn atom higher. An order that turns over less often, as with two layers up and two down, or unevenly, as with one spin in four, lies closer to parallel spins, at +22 meV per Ni or Mn atom with the full k-points, but isn't counted as the best other state. The list leaves out further states, from +54 up.", "Band gap (r²SCAN+rVV10): none, so it is a metal. The density of states at the Fermi level, averaged over about 0.1 eV, is 0.80 per eV per atom. Its spin polarisation is 56%, in favour of the minority spin."]}, "run_times": {"this_calculation": ["r²SCAN+rVV10 single point, 7 runs (spin-polarised): from 6 s (4 atoms, 9×9×9 k-mesh, light settings) to 34 s (8 atoms, 432 k-points, light settings) on 4 vCPUs, summing to 1.8 min.", "r²SCAN+rVV10 single point, 4 runs (spin-polarised): from 13 s (16 atoms, 216 k-points, light settings) to 43 s (16 atoms, 432 k-points) on 16 vCPUs, summing to 95 s.", "r²SCAN+rVV10 relaxation (4 atoms, 9×9×9 k-mesh, spin-polarised, 4 steps): 40 s on 4 vCPUs (Intel Xeon).", "r²SCAN+rVV10 relaxation, 3 runs (spin-polarised): from 48 s (4 atoms, 16×16×16 k-mesh, 4 steps) to 1.8 min (16 atoms, 256 k-points, 5 steps) on 16 vCPUs (Intel Xeon), summing to 3.5 min.", "r²SCAN+rVV10 single point with band energies (4 atoms, 16×16×16 k-mesh, bands at 145 k-points, spin-polarised): 35 s on 4 vCPUs (Intel Xeon).", "Together these used 93 vCPU-minutes."]}}